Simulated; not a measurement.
{"formula": "Ba3CeHf2O9", "space_group": "P-3m1", "property": "band gap", "method": {"name": "HSE06, without phonons or spin–orbit coupling, but for the values that name the coupling", "program": "dft", "known_error": "In our three tests on gaps that end in an empty f level, HSE06 without spin–orbit coupling lay 0 to 1.1 eV above the measured optical gap."}, "notes": ["The change that spin–orbit coupling makes to the gap is from HSE06 made self-consistent with it."], "values": {"band_gap_eV": 4.3, "gap_type": "direct", "valence_top_at": "A", "conduction_bottom_at": "A", "least_direct_gap_eV": 4.3, "band_gap_with_spin_orbit_eV": 4.23, "least_direct_gap_with_spin_orbit_eV": 4.23}, "structure": {"cell": {"a": 6.025, "c": 7.403}, "sites": [["Ba", "1a", 0, 0, 0], ["Ba", "2d", "1/3", "2/3", 0.3306], ["Ce", "1b", 0, 0, 0.5], ["Hf", "2d", "1/3", "2/3", 0.8414], ["O", "3e", 0.5, 0, 0], ["O", "6i", 0.1726, 0.8274, 0.6765]], "relaxed_in": "r²SCAN", "starting_structure": "a calculated one from the Alexandria database"}, "ground_state": {"method": "r²SCAN", "program": "dft", "energy_above_hull_meV_per_atom": 20, "band_gap_eV": 2.64, "band_gap_with_spin_orbit_eV": 2.58, "magnetic_order": "none"}, "notes_on_the_results": {"notes": ["The conduction bands are as low at L, to within 0.01 eV."]}, "run_times": {"this_property": ["HSE06 single point with band energies, 2 runs (15 atoms): 17 s (18 k-points, bands at 1 k-point) and 43 s (36 k-points, bands at 3 k-points) on 16 vCPUs.", "HSE06+SOC single point with band energies (15 atoms, 18 k-points, bands at 1 k-point): 3.6 min on 16 vCPUs (Intel Xeon).", "Together these used 74 vCPU-minutes."]}}